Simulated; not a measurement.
{"formula": "KTlSiF6", "space_group": "P312", "property": "effective masses", "method": {"name": "r²SCAN without spin–orbit coupling or phonons, as the bare bands' conductivity masses, averaged over each edge's carriers at 300 K", "program": "The DFT code and BoltzTraP2 26.3.1", "known_error": "Without spin–orbit coupling, masses in compounds of Tl, Pb, Bi, Po or At can be far off, and in our tests on two lead chalcogenides were about four times the measured ones or more."}, "notes": ["A carrier's mass is the harmonic mean over directions.", "The distance to the next band is the least at one k-point, among the states within 0.1 eV of the edge.", "Spin–orbit coupling on its heavy atoms can change the masses markedly.", "The remaining notes are on the crystal's structure and ground state.", "Without spin–orbit coupling, the gap in r²SCAN of a halide of Tl or Pb is typically about 10% too narrow.", "With spin–orbit coupling a gap in r²SCAN is usually too narrow, so it needn't be nearer the real one than the gap without."], "structure": {"cell": {"a": 6.036, "c": 5.075}, "sites": [["K", "1a", 0, 0, 0], ["Tl", "1d", "1/3", "2/3", 0.5], ["Si", "1e", "2/3", "1/3", 0], ["F", "6l", 0.4367, 0.102, 0.8075]], "relaxed_in": "r²SCAN", "starting_structure": "a calculated one from the Alexandria database"}, "values": {"electron_mass_mₑ": 0.83, "electron_masses_by_direction_mₑ": {"in the ab plane": 1.2, "along c": 0.52}, "electron_density_of_states_mass_mₑ": 0.87, "effective_density_of_conduction_states_at_300_K_per_cm3": 2e+19, "conduction_bottom_at": "A", "distance_to_the_next_conduction_band_eV": 1.31, "hole_mass_mₑ": 1.9, "hole_masses_by_direction_mₑ": {"in the ab plane": 2.3, "along c": 1.4}, "hole_density_of_states_mass_mₑ": 1.9, "effective_density_of_valence_states_at_300_K_per_cm3": 6.7e+19, "valence_top_at": "A", "distance_to_the_next_valence_band_eV": 0.7}, "ground_state": {"method": "r²SCAN", "program": "dft", "energy_above_hull_meV_per_atom": 66, "magnetic_order": "none"}, "run_times": {"this_property": ["r²SCAN single point with band energies, 2 runs (9 atoms, 80 k-points): 16 s (bands at 52 k-points) and 23 s (bands at 74 k-points) on 4 vCPUs (Intel Xeon).", "r²SCAN single point with band energies, 3 runs (9 atoms, 80 k-points): from 11 s (bands at 184 k-points) to 18 s (bands at 320 k-points) on 16 vCPUs (Intel Xeon), summing to 44 s.", "BoltzTraP2, band interpolation and Boltzmann transport (9 atoms, 2 bands, 286 irreducible k-points): 4 s on 4 vCPUs (Intel Xeon).", "Together these used 15 vCPU-minutes."]}}